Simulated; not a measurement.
{"formula": "Lu2Ge2O7", "space_group": "Fd-3m", "property": "large polarons", "method": {"name": "r²SCAN, by Fröhlich's model and Feynman's solution of it, from the band masses, the Born charges and the vibrations at Γ", "program": "dft", "known_error": "In our tests on six simple semiconductors and halides, the electrons' coupling lay within 20% of the value that follows from measurements in five (listed by Devreese, arXiv:cond-mat/0004497) and was half of it in CuCl (whose measured phonon we took from memory), and holes, edges of d or f bands and compounds of Pb, Bi or Po weren't tested."}, "notes": ["r²SCAN puts lutetium's filled 4f level too high, which may make the holes too heavy. In our tests on 66 wide-gap oxides of Lu, their conductivity mass in r²SCAN was typically 1.5 times that on HSE06's bands, and in 20 it was over twice that.", "Masses are in electron masses, at the polar phonons' energy from each band edge, and α is the Fröhlich coupling. The model leaves out short-range forces, which can trap a carrier whatever its α.", "Here k is in the reciprocal vectors of the cell that is given.", "The remaining notes are on the crystal's structure and ground state.", "The gap in r²SCAN is typically 20 to 30% too narrow, by our tests."], "values": {"electron_frohlich_coupling": 1.6, "electron_polaron_binding_meV": 110, "electron_polaron_mass_m_e": 0.46, "hole_frohlich_coupling": null, "hole_polaron_binding_meV": null, "hole_polaron_mass_m_e": null, "mean_longitudinal_polar_phonon_meV": 67}, "structure": {"origin_choice": 2, "cell": {"a": 9.815}, "sites": [["Lu", "16c", 0, 0, 0], ["Ge", "16d", 0.5, 0.5, 0.5], ["O", "8a", 0.125, 0.125, 0.125], ["O", "48f", 0.4218, 0.125, 0.125]], "relaxed_in": "r²SCAN", "starting_structure": "a guess, made by putting other elements into another crystal's structure, and relaxing or resizing it with learned potentials"}, "ground_state": {"method": "r²SCAN", "program": "dft", "energy_above_hull_meV_per_atom": 0, "magnetic_order": "none"}, "notes_on_the_results": {"notes": ["ε∞ is 4.10 and ε₀ is 18.3, and 1/ε∞ − 1/ε₀, as a mean over directions, is 0.189. The longitudinal polar modes that screen most lie between 37 and 89 meV.", "Electrons, at Γ: the conductivity mass is 0.34, and α uses ⟨√m⟩² = 0.33. Summed over the polar modes, α is 1.60, and with a mean phonon of 67 meV the length √(ħ/2mω) is 13.1 Å. The polaron is bound by 110 meV, and its mass is 0.46.", "Holes, at a point near k = (0.67, 0.67, 0): the conductivity mass is 2.4, and α uses ⟨√m⟩² = 2.6. Summed over the polar modes, α is 4.48, and with a mean phonon of 67 meV the length √(ħ/2mω) is 4.7 Å. The polaron is bound by 321 meV, and its mass is 12. With the band's anisotropy, the coupling adds to the polaron's mass, to first order, as α = 6.15 would in a round band. By direction and band, the masses run from about 1.2 to 15 or more, so one mass stands for them only roughly. The polaron's mass is unsure, since at so strong a coupling it rises steeply with any error in α, and the carrier may trap itself. None of these numbers for the holes counts as a value, since in some directions their band turns back short of the energy at which its mass is fitted, so that the fitted masses jump from one direction to the next.", "Each band within 0.12 eV of an edge is calculated out to 0.4 Å⁻¹ from it, and interpolated smoothly between the calculated directions. The conductivity mass is from the carriers' mean squared speed in those bands, by Boltzmann's weights. Their kT is set to two fifths of the phonons' energy, so that a parabolic band's current would be carried at that energy.", "For the coupling and the range of masses, a band is taken as a parabola in each direction, which understates α and the polaron's mass where it flattens further out. Where it doesn't reach the phonons' energy, the parabola is fitted where it comes nearest to that, and is rough. In the coupling, a split-off band counts by its Boltzmann factor at 300 K, or is left out if it's over 0.04 eV away and flat in some direction. A polaron's mass is the conductivity mass times the factor that Feynman's whole solution gives for the ellipsoid that best fits its band."]}, "run_times": {"this_property": ["r²SCAN DFPT Γ-point phonons, permittivity and Born charges with their ground state (22 atoms, 4×4×4 k-mesh, further k-points of its own for the field's response): 59 s on 16 vCPUs (AMD EPYC).", "r²SCAN single point with band energies, 2 runs (22 atoms, 4×4×4 k-mesh): 10 s (bands at 49 k-points) and 11 s (bands at 99 k-points) on 16 vCPUs (AMD EPYC).", "Together these used 21 vCPU-minutes."]}}